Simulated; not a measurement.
{"formula": "BaRhGe", "space_group": "P4/nmm", "property": "one free layer's structure and bands, and the energy to peel it off the crystal", "method": {"name": "r²SCAN+rVV10", "program": "dft", "known_error": "Layers with moments or a Hubbard U are all but untested against measurement, and in our tests of r²SCAN+rVV10 on others its exfoliation energies lay within the wide scatter of measurements for three crystals and 35% under the one measurement for a fourth, and of gapless layers only graphene has been compared, whose work function it put 0.3 eV too low."}, "notes": ["Those differ slightly, which adds to the error of any difference between the runs, and can by itself fail a check.", "The layer's values leave out spin–orbit coupling.", "The free layer keeps the order of spins that it has within the crystal, and no other was tried.", "r²SCAN can give a metal moments that the real one lacks, so the layer's may be false, and so may the bands that it has with them.", "The layer was relaxed with about 14 Å of vacuum between its images, keeping its symmetry, and wasn't tested for distortions or unstable vibrations. Its cell is converged to about 0.3% by its stress, with any steps made between relaxations in fixed cells.", "The space group and the ground state are the bulk crystal's, as are the sizes of the errors in the later notes, though their warnings about the method hold for the layer too.", "The remaining notes are on the crystal's structure and ground state.", "r²SCAN+rVV10 can give a metal moments that are too large, or that the real one lacks, and can choose the wrong order."], "caution": "Some of these results are doubtful; see the notes after them.", "values": {"exfoliation_energy_meV_per_Å2": 39.7, "exfoliation_energy_meV_per_atom": 116, "layer_band_gap_eV": 0.0, "layer_states_at_fermi_level_per_eV_per_atom": 0.72, "layer_work_function_eV": 2.72, "layer_magnetic_order": "ferromagnetic", "layer_net_moment_μB_per_formula_unit": 0.51, "layer_thickness_between_outermost_nuclei_Å": 5.59, "layer_strain_when_freed_percent": 0.0, "layer_spacing_in_the_crystal_Å": 9.68, "shortest_contact_between_layers_Å": 4.96}, "structure": {"free_layer": {"layer_group_in_its_standard_setting": "p4/nmm", "cell": {"a": 4.183, "b": 4.183, "gamma": 90.0}, "columns": ["element", "x", "y", "height_Å"], "atoms": [["Ba", 0.5, 0.5, -2.795], ["Ba", 0.0, 0.0, 2.795], ["Rh", 0.0, 0.5, 0.0], ["Rh", 0.5, 0.0, 0.0], ["Ge", 0.0, 0.0, -1.286], ["Ge", 0.5, 0.5, 1.286]], "relaxed_in": "r²SCAN+rVV10"}, "bulk_crystal": {"origin_choice": 2, "cell": {"a": 4.183, "c": 9.678}, "sites": [["Ba", "2c", 0.25, 0.25, 0.2942], ["Rh", "2a", 0.75, 0.25, 0], ["Ge", "2c", 0.25, 0.25, 0.8684]], "relaxed_in": "r²SCAN+rVV10", "starting_structure": "a calculated one from the Open Quantum Materials Database"}}, "ground_state": {"method": "r²SCAN+rVV10", "program": "dft", "energy_above_hull_meV_per_atom": 0, "magnetic_order": "ferromagnetic", "kind_of_order_is_decided_in_this_method": false}, "notes_on_the_results": {"notes": ["The shortest contact between the crystal's layers is Ba–Ba, which may be partly a chemical bond, unlike those in the van der Waals crystals of our tests.", "The remaining notes are on the crystal's structure and ground state.", "The magnetic order is undecided, since a rougher run with opposed spins, which are slight within the atomic spheres, ended near or below parallel spins and wasn't followed up."]}, "run_times": {"this_property": ["r²SCAN+rVV10 single point, 2 runs (6 atoms, 1,183 k-points, spin-polarised): 15 to 30 s each on 16 vCPUs (AMD EPYC).", "r²SCAN+rVV10 single point, 3 runs (6 atoms, 169 k-points, spin-polarised, cell with vacuum): 44 to 84 s each on 4 vCPUs (AMD EPYC), summing to 3.0 min.", "r²SCAN+rVV10 relaxation in a fixed cell (6 atoms, 169 k-points, spin-polarised, cell with vacuum, 4 steps): 65 s on 16 vCPUs (AMD EPYC).", "r²SCAN+rVV10 single point with band energies, 2 runs (6 atoms, 169 k-points, bands at 96 k-points, spin-polarised, cell with vacuum): 33 to 38 s each on 16 vCPUs (AMD EPYC).", "Together these used 60 vCPU-minutes."]}}